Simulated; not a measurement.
{"material": "amorphous Al₅₉Si₂₆Zr₁₅ oxide", "family": "amorphous high-κ oxides", "design": {"base": "Al", "second": "Si", "second_percent": 26, "third": "Zr", "third_percent": 15, "fourth": null, "fourth_percent": 0, "nitrogen": 0}, "nominal_atomic_percent": {"Al": 21.81, "O": 63.03, "Si": 9.61, "Zr": 5.55}, "method": "The learned potential PET-MAD-S 1.6 cooled 6 melts of about 100 atoms (starting temperature 3600 to 4000 K) at 79 to 87 K/ps, with its pressure corrected to DFT's, to 45% of their starting temperature, and then to 300 K in a few ps. r²SCAN+rVV10 then relaxed each glass's atoms and volume at 0 K. Springs kept the hot anions from pairing. So fast a quench leaves more disorder than a real glass has, and the composition may really crystallise or unmix. VASP then calculated the cells in r²SCAN+rVV10 at one k-point, without spin. A cell counts as relaxed if no force is over 0.15 eV/Å. A learned potential proposes how the ions follow a strain or a field, and directions in which it slides are pinned. That can leave one cell's modulus a fifth too high. The moduli are Voigt's averages, an upper bound. Neighbours are counted within 1.32 times the cation's usual distance to its three nearest anions, and their means are over the cations. The mean bond length averages each kind of bond's median. The formation energy is from the elements' crystals and molecules, whose runs had their own cutoff and k-meshes, with no correction. The electrons' responses are plain r²SCAN's. The spectrum is of independent electrons on a finer mesh, with the empty bands raised by HSE06's shift. Tauc's line is fitted where α is 30,000 to 200,000 per cm, and no gap is given where it ends well below the cells' lowest transitions. The index is at 633 nm, from ε∞ in a finite field, with that spectrum's dispersion.", "check_against_measurements": {"summary": "Against measurements on dense films and bulk glasses of oxides and oxynitrides, this method's mean error, and its root-mean-square error in a change, were: density 1% low and 5% (45 cases); Young's modulus 18% low and 21% (29 cases); index 1% high and 3% (34 cases); dielectric constant κ 3% low and 37% (76 cases); Tauc gap 13% low and 23% (31 cases, and 1 with no value). Over amorphous materials of all sorts, they were 1% high and 2% for 50 bond lengths, and 1% high and 13% for 53 coordination numbers. No formation energy or thermal conductivity was compared.", "properties": {"density": {"bar": "met", "least_change_taken_as_resolved": "12%"}, "Young's modulus": {"bar": "missed, with an error in a change of 21% (23% among films), against a bar of 11% and 64% for predicting no change", "least_change_taken_as_resolved": "26%"}, "refractive index": {"bar": "missed, with an error in a change of 4.1% among films, against a bar of 3.5% and 19% for predicting no change", "least_change_taken_as_resolved": "7%"}, "dielectric constant κ": {"bar": "missed, with an error in a change of 37% (45% among films), against a bar of 15% and 90% for predicting no change", "least_change_taken_as_resolved": "57%"}, "Tauc gap": {"bar": "missed, with an error in a change of 23%, against a bar of 9% and 39% for predicting no change", "least_change_taken_as_resolved": "26%"}, "mean bond length": {"bar": "missed, with an error in a change of 2.7% among films, against a bar of 2% and 22% for predicting no change", "least_change_taken_as_resolved": "4%"}, "mean coordination number": {"bar": "missed, with an error in a change of 13% (15% among films), against a bar of 10% and 69% for predicting no change", "least_change_taken_as_resolved": "17%"}}}, "density_g_per_cm3": {"mean": 3.354, "standard_error": 0.03, "cells": 6}, "youngs_modulus_gpa": {"mean": 127.378, "standard_error": 6.199, "cells": 6}, "refractive_index": {"mean": 1.724, "standard_error": 0.007, "cells": 4}, "static_dielectric_constant": {"mean": 8.727, "standard_error": 0.32, "cells": 4}, "tauc_gap_ev": {"mean": 5.515, "standard_error": 0.04, "cells": 4}, "mean_coordination": {"mean": 4.659, "standard_error": 0.049, "cells": 6}, "mean_bond_length_angstrom": {"mean": 1.831, "standard_error": 0.007, "cells": 6}, "formation_energy_ev_per_atom": {"mean": -3.195, "standard_error": 0.006, "cells": 6}, "reuss_lower_bound_on_youngs_modulus_gpa": 118.005, "neighbours": {"Al": {"O": {"number": 4.538, "median_distance_angstrom": 1.805}}, "O": {"Al": {"number": 1.576, "median_distance_angstrom": 1.805}, "Si": {"number": 0.616, "median_distance_angstrom": 1.627}, "Zr": {"number": 0.542, "median_distance_angstrom": 2.138}}, "Si": {"O": {"number": 4.034, "median_distance_angstrom": 1.627}}, "Zr": {"O": {"number": 6.242, "median_distance_angstrom": 2.138}}}, "spectrum": {"note": "Near and below the gap it includes the defect states that so fast a quench leaves.", "photon_energy_ev": [4.5, 5.0, 5.5, 6.0, 6.5, 7.0, 7.5, 8.0, 8.5], "epsilon_2": [0.0, 0.002, 0.021, 0.155, 0.36, 0.781, 1.207, 1.479, 1.745]}, "notes_on_the_results": {"remarks": ["HSE06's highest filled and lowest empty levels at Γ, which may be a defect's, lie 4.87, 5.41, 5.51, 5.29 eV apart in the cells. It puts the six levels on each side of the gap 1.23 eV further apart, on average, than r²SCAN does.", "Tauc's line is fitted to the cells' mean r²SCAN spectrum of independent electrons, raised by that much, where α is 30,000 to 200,000 cm⁻¹. α first reaches 10,000 cm⁻¹ at 5.80 eV and 100,000 cm⁻¹ at 6.80 eV.", "The cells' own indices are 1.705, 1.736, 1.719, 1.735, and those cells' mean density is 3.388 g/cm³."]}, "run_times": ["melt and quench on the learned potential PET-MAD-S 1.6 (with VASP's single points, to correct its pressure), 6 runs (100 to 103 atoms): 5,794 to 6,990 s each on 4 vCPUs (AMD EPYC, Intel Xeon).", "r²SCAN+rVV10 relaxation in VASP, 6 runs (100 to 103 atoms): 256 to 338 s each on 16 vCPUs (AMD EPYC, Intel Xeon).", "r²SCAN response to a field in VASP, 4 runs (100 to 103 atoms): 461 to 1,028 s each on 16 vCPUs (AMD EPYC, Intel Xeon).", "r²SCAN+rVV10 force constants in VASP, 4 runs (100 to 103 atoms): 393 to 672 s each on 16 vCPUs (AMD EPYC).", "r²SCAN+rVV10 elastic constants in VASP, 6 runs (100 to 103 atoms): 637 to 1,025 s each on 16 vCPUs (AMD EPYC, Intel Xeon).", "HSE06 levels in VASP, 4 runs (100 to 103 atoms): 137 to 167 s each on 16 vCPUs (AMD EPYC).", "r²SCAN optical spectrum in VASP, 4 runs (100 to 103 atoms): 343 to 718 s each on 16 vCPUs (AMD EPYC, Intel Xeon)."]}